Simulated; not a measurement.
{"material": "amorphous La₈₄Al₁₆ oxide", "nominal_atomic_percent": {"Al": 6.4, "La": 33.6, "O": 60.0}, "how_its_cells_were_made": "The learned potential PET-MAD-S 1.6 cooled 6 melts of about 100 atoms (starting temperature 3700 to 4200 K) at 80 to 92 K/ps, with its pressure corrected to DFT's, to 45% of their starting temperature, and then to 300 K in a few ps. VASP, in r²SCAN+rVV10 without spin, then relaxed each glass's atoms and volume at 0 K. Springs kept the hot anions from pairing. So fast a quench leaves more disorder than a real glass has, and the composition may really crystallise or unmix.", "cell": "Number 6 of 6. One cell's values scatter about the glass's.", "atoms_in_the_cell": {"Al": 6, "La": 34, "O": 60}, "structure": {"method": "A learned potential's quench, last relaxed in r²SCAN+rVV10 by our DFT code.", "cubic_cell_side_angstrom": 11.897, "positions_angstrom": {"Al": [[6.09, 7.33, 6.39], [3.61, 8.74, 7.65], [10.3, 9.68, 4.53], [2.27, 9.26, 1.27], [8.76, 9.14, 7.09], [10.3, 5.65, 1.2]], "La": [[6.56, 11.58, 0.38], [10.49, 8.81, 1.22], [7.19, 8.07, 0.47], [7.22, 3.14, 1.77], [0.29, 7.16, 6.78], [6.25, 9.8, 9.05], [3.89, 0.26, 6.56], [4.78, 6.48, 2.69], [3.46, 3.43, 3.76], [7.36, 0.82, 5.39], [9.75, 3.64, 7.43], [9.41, 0.26, 2.29], [0.94, 9.53, 9.6], [6.94, 5.35, 9.86], [9.38, 6.68, 4.8], [6.44, 4.3, 5.49], [10.51, 3.43, 3.86], [0.76, 5.24, 10.02], [4.6, 0.21, 2.95], [3.91, 7.55, 11.2], [1.2, 3.6, 6.41], [6.84, 9.42, 4.2], [2.89, 9.13, 4.68], [9.63, 11.38, 10.23], [0.03, 0.07, 6.42], [9.6, 2.91, 11.14], [0.83, 1.59, 9.74], [3.93, 5.31, 8.06], [4.29, 3.63, 11.61], [9.66, 7.55, 9.64], [1.04, 11.73, 2.92], [1.19, 6.24, 2.69], [6.78, 1.84, 8.9], [1.07, 3.0, 1.2]], "O": [[11.19, 5.18, 5.9], [8.51, 2.01, 3.55], [6.67, 6.85, 4.79], [11.04, 2.15, 5.87], [0.08, 7.37, 9.15], [8.67, 4.56, 5.04], [10.86, 9.32, 10.84], [9.55, 4.09, 1.43], [1.03, 4.03, 3.69], [10.94, 11.21, 4.02], [7.54, 2.7, 6.83], [9.16, 8.96, 3.37], [4.16, 7.72, 8.93], [8.65, 10.26, 0.59], [9.21, 5.04, 9.39], [0.01, 3.41, 8.46], [5.17, 3.67, 9.29], [8.34, 1.29, 0.59], [0.08, 5.72, 0.6], [4.46, 8.0, 6.28], [8.76, 9.72, 8.72], [6.22, 5.87, 7.36], [5.66, 9.5, 11.35], [6.17, 0.24, 7.32], [5.93, 8.46, 2.41], [7.06, 8.75, 6.77], [2.32, 9.42, 11.42], [5.21, 1.62, 4.76], [3.03, 4.56, 1.7], [1.93, 8.87, 7.15], [9.19, 10.26, 5.82], [10.58, 6.24, 2.85], [1.91, 11.34, 5.08], [5.63, 6.21, 0.32], [2.62, 1.53, 2.72], [9.71, 7.66, 7.1], [3.71, 4.0, 6.05], [7.04, 11.5, 3.09], [11.15, 0.79, 11.29], [1.68, 5.47, 7.71], [9.39, 6.89, 0.29], [7.31, 7.63, 10.05], [5.67, 4.34, 3.24], [4.06, 10.37, 8.08], [7.07, 11.73, 10.11], [3.07, 5.41, 10.41], [1.82, 1.36, 7.29], [0.65, 9.39, 1.95], [7.17, 3.6, 11.31], [9.12, 1.83, 9.1], [3.06, 10.39, 2.37], [5.43, 1.69, 1.17], [11.84, 3.4, 11.13], [11.48, 8.46, 4.92], [11.75, 11.37, 8.7], [2.88, 6.84, 4.13], [2.49, 2.31, 11.29], [11.41, 1.64, 2.41], [4.76, 10.56, 4.82], [2.89, 7.63, 1.48]]}}, "density": {"method": "The volume that VASP's r²SCAN+rVV10 gave after the learned potential's quench.", "known_error": "It was 4% from the measured density (root mean square) in 45 oxide glasses and dense films.", "g_per_cm3": 5.76}, "thermal_conductivity": {"method": "Calculated by the harmonic theory of Allen and Feldman, in r²SCAN+rVV10 without spin, by our plane-wave PAW DFT code. That relaxed the cell's atoms again at its volume, to 0.003 eV/Å, and found its force constants by perturbation theory, at 500 eV and Γ. They were interpolated to 4×4×4 wavevectors, with the long-ranged forces of the Born charges. A mode's diffusivity sums its couplings to the others by the heat flux, and we gave that sum's delta function a Gaussian's standard deviation of 0.83 meV, which is four spacings of the lower half of the modes. The modes have Bose–Einstein statistics, and the structure is frozen at every temperature. Anharmonicity, the long free paths of sound waves, any electrons' heat and a film's interfaces are left out.", "known_error": "It usually reads low, and it failed its check on films. For about 55 bulk oxide glasses at room temperature, it gave a median 0.8 of the measured value, and 0.65 to 1.1 for eight in ten. About a quarter of those were measured as diffusivities, which we multiplied by our own heat capacities. For 19 oxide and nitride films the median was 0.8 too, but that range was 0.5 to 1.6, and it predicted the changes between one laboratory's films no better than assuming none. In–Zn and In–Ga–Zn oxides read 0.45 to 0.75, and no oxide of Hf or Zr could be checked. Other temperatures are nearly unchecked, and the cold values can be much lower still, as Si₃N₄'s was at 100 K.", "at_300_k_w_per_m_k": 0.689, "along_x_y_and_z_at_300_k_w_per_m_k": [0.717, 0.685, 0.665], "by_temperature_w_per_m_k": {"100 K": 0.417, "150 K": 0.537, "200 K": 0.612, "250 K": 0.658, "300 K": 0.689, "400 K": 0.724, "500 K": 0.742, "600 K": 0.753}}, "dielectric_response": {"method": "Perturbation theory in r²SCAN+rVV10 by our DFT code, on a shifted 2×2×2 mesh, with the ions' part from the harmonic modes at Γ. One soft mode can dominate that part in a cell.", "known_error": "These weren't themselves checked against measurements. In 356 oxide cells both constants were a median 2% above those of a method in VASP, whose static constant erred by about 25% against measured oxides. That one was 1.6 to 1.8 times too high for five of nine films with much La or Zr, and only 0.4 to 0.6 of the four highest measured constants, those of Nb₂O₅, SrTa₂O₆, LaLuO₃ and a bismuth borate.", "electronic_dielectric_constant": 4.03, "static_dielectric_constant": 26.5, "mean_born_charges_e": {"Al": 2.57, "La": 4.0, "O": -2.52}}, "run_times": ["r²SCAN+rVV10 relaxation, perturbation theory with a field and Allen–Feldman sums in our DFT code (100 atoms): 691 s on 16 vCPUs (AMD EPYC)."]}